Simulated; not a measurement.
{"formula": "Mo3Se4", "space_group": "R-3", "property": "a calculation that gave no result", "of": {"calculation": "a search for hops corrected by DFT", "settings": {"ion": "Se", "by": "interstitial", "directions": 1}}, "method": {"name": "a search for hops corrected by DFT, for the crystal as relaxed in r²SCAN", "program": "UPET 0.3.1, and the DFT code"}, "caution": "The crystal's structure or ground state is in some doubt; see the notes after the results.", "structure": {"cell": {"a": 9.731, "c": 11.362}, "sites": [["Mo", "18f", 0.0148, 0.164, 0.3993], ["Se", "6c", 0, 0, 0.2208], ["Se", "18f", 0.0118, 0.3751, 0.25]], "relaxed_in": "r²SCAN", "starting_structure": "a measured one from the Crystallography Open Database"}, "ground_state": {"method": "r²SCAN", "program": "dft", "energy_above_hull_meV_per_atom": 38, "magnetic_order": "none"}, "notes_on_the_results": {"notes": ["No barrier is given for interstitial Se, since DFT didn't settle the saddle in 10 steps from the learned potential's structure. The search ran in the learned potential PET-MAD, in a supercell of 56 atoms that repeats every 11.4 Å, with the crystal's lattice held. The interstitial is neutral, since the crystal is a metal. As the potential relaxes it in this supercell, without DFT, the interstitial can rest in several forms. Form A is at (0.67, 0.33, 0.36), with 1 Se at 2.32 Å. Form B, which is 0.01 eV higher, is a pair of Se atoms 2.34 Å apart that share one Se2 site. Form C, which is 0.03 eV higher, is at (0.44, 0.24, 0.33), with 1 Mo at 2.52 Å and 2 Se at 2.39 to 2.60 Å. Form D, which is 0.08 eV higher, is at (0.48, 0.20, 0.37), with 1 Mo at 2.68 Å and 3 Se at 2.48 to 2.70 Å. In r²SCAN, form A is the lowest, and form D is 0.31 eV higher, form C is 0.34 eV higher and form B is 0.42 eV higher. Energies are counted from the interstitial's lowest form, and the potential's values, in the same supercell, are in brackets. Those values, all of the potential's other figures below and the lengths of the hops come from structures that the potential relaxed and DFT didn't. The interstitial's hop calculated in r²SCAN is one from form C to form B, in which 2 atoms move together, by 2.54 and 1.41 Å, with its saddle at 0.90 eV (0.45). DFT's steps broke off before they had settled the saddle at 0.90 eV, so that energy is only the last step's, and is no result. The potential's own energies, on structures that it relaxed and DFT didn't, give 0.45 eV in this supercell. Taken as they stand, DFT's give a path along c at 0.90 eV. That figure comes from a run that broke down, so it is no result. The path also needs 1 other kind of hop, with a lower saddle, which only the potential calculated. As the potential relaxes it, form A has equivalent places 0.5 Å apart, which the search counts as one. No saddle was sought for the step between them, so if the path needs that step, the barrier may be higher. In the supercell the potential has 0.45 eV for the saddle that limits its own easiest path, and on the same structures, with no atom moved, a second potential, PET-OMat, has 0.58 eV.", "The remaining notes are on the crystal's structure and ground state.", "Its volume ends 5% larger than in the measured structure from which it began, which is beyond the usual error."]}, "run_times": {"this_calculation": ["The learned potential PET-MAD, relaxations and nudged elastic bands for an interstitial's hops, then single points of the smaller cell in PET-OMat (57 atoms, at least 14 paths, minima and saddles relaxed again with 281 atoms): 74 min on 16 vCPUs (AMD EPYC).", "The learned potential PET-MAD, finite-difference Hessian to precondition DFT's steps, 5 runs (57 atoms): 57 to 75 s each on 4 vCPUs (AMD EPYC), summing to 5.3 min.", "r²SCAN single point, 5 runs (57 atoms, 54 k-points): 78 s to 5.2 min each on 16 vCPUs (AMD EPYC), summing to 14 min.", "r²SCAN single point, 22 runs (57 atoms, 54 k-points): 55 s to 2.7 min each on 16 vCPUs (AMD EPYC), summing to 43 min.", "Together these used 35 vCPU-hours."]}}